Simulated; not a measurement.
{"material": "amorphous Y₀.₆Be₀.₄O₁.₃ on GaN", "family": "amorphous insulators on GaN and silicon carbide", "design": {"channel": "GaN", "host": "Y", "guest": "Be", "share": 0.4, "nitrogen": 0}, "what": "one periodic stack of amorphous Y₀.₆Be₀.₄O₁.₃ and GaN(0001), with two interfaces", "formula": "Be20Ga120Y30H18N120O74", "method": "Quenched from the melt with the learned potential PET-MAD, and partly relaxed in r²SCAN with the channel's inner planes held. The barriers use this stack's line-up, HSE06 edges for the channel, and dielectric-dependent PBE0 edges for the vibrating glass. The channel is two mirrored halves, whose backs are capped with hydrogen and face each other across a gap.", "check_against_measurements": {"summary": "Barriers for holes were compared with 18 photoemission values from three groups, mostly of simple oxides on GaN. A change of insulator within one group's values was 0.63 eV off, against 1.03 eV for predicting no change, but among the metal oxides alone it was hardly better than predicting no change. Barriers for electrons failed the same check (1.6 eV off, no better than no change), and oxynitrides, the interface's own dipole and the other properties are unchecked.", "properties": {"barrier for holes": {"bar": "missed, with an error in a change of 0.63 eV, where 0.5 was allowed and predicting no change gives 1.03", "least_change_taken_as_resolved": "0.65 eV"}}, "failed": {"barrier for electrons": "an error in a change of 1.63 eV, against a bar of 0.50 and 1.60 for predicting no change"}}, "known_limit": "Against 12 measured cases on GaN and SiC, ten of this method's conduction edges were within about 0.8 eV, as often high as low. MgO's was about 3 eV too low, and that of an oxide of Al and Ti 1.5 eV too high. So a change in the barrier for electrons between insulators was no better than predicting none.", "caveats": ["By our own rule, a cell is partly crystallised if its cations' strongest Bragg peak is over half a perfect crystal's. Glassy ones have 0.15 to 0.4 of it, and some lie between.", "The hybrid's gaps of these glasses can miss those of real films by about 2 eV either way. Silica's is 9.9 eV against a measured 8.9 (Afanas'ev and Stesmans, 2000), and MgO's barriers on GaN are 2.3 eV for holes and 0.1 for electrons, against a measured 1.2 and 2.8 (Supardan and colleagues, 2019)."], "quench_ps": 13.8, "partly_crystallised": false, "strongest_bragg_peak_of_the_cations": 0.199, "barriers_ev": {"electrons": 1.504, "holes": 1.688}, "r2scan_gap_at_one_k_point_ev": 2.43, "largest_force_left_ev_angstrom": 0.04, "structure_from_learned_potential": {"lattice_angstrom": [[9.567, 5.524, 0.0], [-9.567, 5.524, 0.0], [0.0, 0.0, 45.614]], "sites_fractional": [["Ga", 0.9945, 0.4941, 0.6146], ["Ga", 0.1653, 0.8292, 0.6145], ["Ga", 0.9985, 0.0001, 0.6163], ["Ga", 0.1637, 0.3282, 0.6127], ["Ga", 0.3318, 0.6598, 0.6144], ["Ga", 0.3293, 0.1574, 0.6148], ["Ga", 0.4999, 0.4943, 0.6155], ["Ga", 0.6643, 0.8276, 0.6148], ["Ga", 0.4968, 0.9935, 0.6159], ["Ga", 0.6649, 0.3301, 0.6156], ["Ga", 0.8306, 0.6628, 0.6166], ["Ga", 0.829, 0.166, 0.6163], ["N", 0.1647, 0.6596, 0.6012], ["N", 0.3332, 0.9937, 0.6007], ["N", 0.1638, 0.1614, 0.5998], ["N", 0.3339, 0.4955, 0.6012], ["N", 0.4971, 0.8278, 0.6007], ["N", 0.497, 0.3263, 0.6014], ["N", 0.6646, 0.6622, 0.6009], ["N", 0.8304, 0.9985, 0.6025], ["N", 0.6616, 0.1625, 0.6017], ["N", 0.8306, 0.498, 0.6008], ["N", 0.996, 0.8312, 0.6023], ["N", 0.9967, 0.3288, 0.6006], ["Ga", 0.1664, 0.6656, 0.5583], ["Ga", 0.3338, 0.9994, 0.5582], ["Ga", 0.1662, 0.1654, 0.5578], ["Ga", 0.3341, 0.4998, 0.5581], ["Ga", 0.4998, 0.833, 0.5582], ["Ga", 0.4997, 0.3323, 0.5585], ["Ga", 0.6666, 0.666, 0.5584], ["Ga", 0.8334, 0.0002, 0.5589], ["Ga", 0.6659, 0.1662, 0.5586], ["Ga", 0.8328, 0.5001, 0.5583], ["Ga", 0.999, 0.8331, 0.5589], ["Ga", 0.9992, 0.3326, 0.558], ["N", 0.0, 0.5, 0.5441], ["N", 0.1667, 0.8333, 0.5441], ["N", 0.0, 0.0, 0.5441], ["N", 0.1667, 0.3333, 0.5441], ["N", 0.3333, 0.6667, 0.5441], ["N", 0.3333, 0.1667, 0.5441], ["N", 0.5, 0.5, 0.5441], ["N", 0.6667, 0.8333, 0.5441], ["N", 0.5, 0.0, 0.5441], ["N", 0.6667, 0.3333, 0.5441], ["N", 0.8333, 0.6667, 0.5441], ["N", 0.8333, 0.1667, 0.5441], ["Ga", 0.0, 0.5, 0.5012], ["Ga", 0.1667, 0.8333, 0.5012], ["Ga", 0.0, 0.0, 0.5012], ["Ga", 0.1667, 0.3333, 0.5012], ["Ga", 0.3333, 0.6667, 0.5012], ["Ga", 0.3333, 0.1667, 0.5012], ["Ga", 0.5, 0.5, 0.5012], ["Ga", 0.6667, 0.8333, 0.5012], ["Ga", 0.5, 0.0, 0.5012], ["Ga", 0.6667, 0.3333, 0.5012], ["Ga", 0.8333, 0.6667, 0.5012], ["Ga", 0.8333, 0.1667, 0.5012], ["N", 0.1667, 0.6667, 0.4872], ["N", 0.3333, 1.0, 0.4872], ["N", 0.1667, 0.1667, 0.4872], ["N", 0.3333, 0.5, 0.4872], ["N", 0.5, 0.8333, 0.4872], ["N", 0.5, 0.3333, 0.4872], ["N", 0.6667, 0.6667, 0.4872], ["N", 0.8333, 1.0, 0.4872], ["N", 0.6667, 0.1667, 0.4872], ["N", 0.8333, 0.5, 0.4872], ["N", 0.0, 0.8333, 0.4872], ["N", 1.0, 0.3333, 0.4872], ["Ga", 0.1667, 0.6667, 0.4443], ["Ga", 0.3333, 1.0, 0.4443], ["Ga", 0.1667, 0.1667, 0.4443], ["Ga", 0.3333, 0.5, 0.4443], ["Ga", 0.5, 0.8333, 0.4443], ["Ga", 0.5, 0.3333, 0.4443], ["Ga", 0.6667, 0.6667, 0.4443], ["Ga", 0.8333, 1.0, 0.4443], ["Ga", 0.6667, 0.1667, 0.4443], ["Ga", 0.8333, 0.5, 0.4443], ["Ga", 0.0, 0.8333, 0.4443], ["Ga", 1.0, 0.3333, 0.4443], ["N", 0.0, 0.5, 0.4303], ["N", 0.1667, 0.8333, 0.4303], ["N", 0.0, 0.0, 0.4303], ["N", 0.1667, 0.3333, 0.4303], ["N", 0.3333, 0.6667, 0.4303], ["N", 0.3333, 0.1667, 0.4303], ["N", 0.5, 0.5, 0.4303], ["N", 0.6667, 0.8333, 0.4303], ["N", 0.5, 0.0, 0.4303], ["N", 0.6667, 0.3333, 0.4303], ["N", 0.8333, 0.6667, 0.4303], ["N", 0.8333, 0.1667, 0.4303], ["Ga", 0.0, 0.5, 0.3874], ["Ga", 0.1667, 0.8333, 0.3874], ["Ga", 0.0, 0.0, 0.3874], ["Ga", 0.1667, 0.3333, 0.3874], ["Ga", 0.3333, 0.6667, 0.3874], ["Ga", 0.3333, 0.1667, 0.3874], ["Ga", 0.5, 0.5, 0.3874], ["Ga", 0.6667, 0.8333, 0.3874], ["Ga", 0.5, 0.0, 0.3874], ["Ga", 0.6667, 0.3333, 0.3874], ["Ga", 0.8333, 0.6667, 0.3874], ["Ga", 0.8333, 0.1667, 0.3874], ["N", 0.1667, 0.6667, 0.3733], ["N", 0.3333, 1.0, 0.3733], ["N", 0.1667, 0.1667, 0.3733], ["N", 0.3333, 0.5, 0.3733], ["N", 0.5, 0.8333, 0.3733], ["N", 0.5, 0.3333, 0.3733], ["N", 0.6667, 0.6667, 0.3733], ["N", 0.8333, 1.0, 0.3733], ["N", 0.6667, 0.1667, 0.3733], ["N", 0.8333, 0.5, 0.3733], ["N", 0.0, 0.8333, 0.3733], ["N", 1.0, 0.3333, 0.3733], ["H", 0.3333, 1.0, 0.351], ["H", 0.1667, 0.1667, 0.351], ["H", 0.3333, 0.5, 0.351], ["H", 0.5, 0.8333, 0.351], ["H", 0.6667, 0.6667, 0.351], ["H", 0.6667, 0.1667, 0.351], ["H", 0.8333, 0.5, 0.351], ["H", 0.0, 0.8333, 0.351], ["H", 1.0, 0.3333, 0.351], ["Ga", 0.0056, 0.4986, 0.9981], ["Ga", 0.1651, 0.8351, 0.9999], ["Ga", 0.0027, 0.0038, 0.9992], ["Ga", 0.171, 0.3382, 0.0001], ["Ga", 0.3383, 0.6818, 0.9985], ["Ga", 0.3337, 0.1694, 0.9989], ["Ga", 0.5046, 0.5047, 0.0008], ["Ga", 0.6712, 0.8344, 0.0012], ["Ga", 0.5126, 0.0105, 0.9993], ["Ga", 0.6698, 0.3387, 0.0035], ["Ga", 0.834, 0.6685, 0.9978], ["Ga", 0.8371, 0.1719, 0.0026], ["N", 0.1667, 0.6683, 0.0133], ["N", 0.3382, 0.0029, 0.0125], ["N", 0.1687, 0.1702, 0.0139], ["N", 0.3373, 0.5093, 0.0126], ["N", 0.5066, 0.8412, 0.0138], ["N", 0.4993, 0.3356, 0.0145], ["N", 0.6714, 0.6677, 0.0149], ["N", 0.8368, 0.0038, 0.0143], ["N", 0.6714, 0.1724, 0.016], ["N", 0.8417, 0.5067, 0.0132], ["N", 0.9983, 0.8351, 0.0134], ["N", 0.0054, 0.3368, 0.0149], ["Ga", 0.1665, 0.6665, 0.0563], ["Ga", 0.3343, 0.0006, 0.0561], ["Ga", 0.1668, 0.167, 0.0566], ["Ga", 0.3339, 0.5017, 0.0562], ["Ga", 0.5007, 0.8343, 0.0567], ["Ga", 0.4991, 0.3333, 0.0572], ["Ga", 0.6679, 0.6666, 0.0571], ["Ga", 0.8342, 0.0003, 0.057], ["Ga", 0.6667, 0.1665, 0.0579], ["Ga", 0.8358, 0.5022, 0.0565], ["Ga", 0.9992, 0.8332, 0.0564], ["Ga", 0.0011, 0.3345, 0.0572], ["N", 0.0, 0.5, 0.071], ["N", 0.1667, 0.8333, 0.071], ["N", 0.0, 0.0, 0.071], ["N", 0.1667, 0.3333, 0.071], ["N", 0.3333, 0.6667, 0.071], ["N", 0.3333, 0.1667, 0.071], ["N", 0.5, 0.5, 0.071], ["N", 0.6667, 0.8333, 0.071], ["N", 0.5, 0.0, 0.071], ["N", 0.6667, 0.3333, 0.071], ["N", 0.8333, 0.6667, 0.071], ["N", 0.8333, 0.1667, 0.071], ["Ga", 0.0, 0.5, 0.1139], ["Ga", 0.1667, 0.8333, 0.1139], ["Ga", 0.0, 0.0, 0.1139], ["Ga", 0.1667, 0.3333, 0.1139], ["Ga", 0.3333, 0.6667, 0.1139], ["Ga", 0.3333, 0.1667, 0.1139], ["Ga", 0.5, 0.5, 0.1139], ["Ga", 0.6667, 0.8333, 0.1139], ["Ga", 0.5, 0.0, 0.1139], ["Ga", 0.6667, 0.3333, 0.1139], ["Ga", 0.8333, 0.6667, 0.1139], ["Ga", 0.8333, 0.1667, 0.1139], ["N", 0.1667, 0.6667, 0.1279], ["N", 0.3333, 1.0, 0.1279], ["N", 0.1667, 0.1667, 0.1279], ["N", 0.3333, 0.5, 0.1279], ["N", 0.5, 0.8333, 0.1279], ["N", 0.5, 0.3333, 0.1279], ["N", 0.6667, 0.6667, 0.1279], ["N", 0.8333, 1.0, 0.1279], ["N", 0.6667, 0.1667, 0.1279], ["N", 0.8333, 0.5, 0.1279], ["N", 0.0, 0.8333, 0.1279], ["N", 1.0, 0.3333, 0.1279], ["Ga", 0.1667, 0.6667, 0.1708], ["Ga", 0.3333, 1.0, 0.1708], ["Ga", 0.1667, 0.1667, 0.1708], ["Ga", 0.3333, 0.5, 0.1708], ["Ga", 0.5, 0.8333, 0.1708], ["Ga", 0.5, 0.3333, 0.1708], ["Ga", 0.6667, 0.6667, 0.1708], ["Ga", 0.8333, 1.0, 0.1708], ["Ga", 0.6667, 0.1667, 0.1708], ["Ga", 0.8333, 0.5, 0.1708], ["Ga", 0.0, 0.8333, 0.1708], ["Ga", 1.0, 0.3333, 0.1708], ["N", 0.0, 0.5, 0.1848], ["N", 0.1667, 0.8333, 0.1848], ["N", 0.0, 0.0, 0.1848], ["N", 0.1667, 0.3333, 0.1848], ["N", 0.3333, 0.6667, 0.1848], ["N", 0.3333, 0.1667, 0.1848], ["N", 0.5, 0.5, 0.1848], ["N", 0.6667, 0.8333, 0.1848], ["N", 0.5, 0.0, 0.1848], ["N", 0.6667, 0.3333, 0.1848], ["N", 0.8333, 0.6667, 0.1848], ["N", 0.8333, 0.1667, 0.1848], ["Ga", 0.0, 0.5, 0.2278], ["Ga", 0.1667, 0.8333, 0.2278], ["Ga", 0.0, 0.0, 0.2278], ["Ga", 0.1667, 0.3333, 0.2278], ["Ga", 0.3333, 0.6667, 0.2278], ["Ga", 0.3333, 0.1667, 0.2278], ["Ga", 0.5, 0.5, 0.2278], ["Ga", 0.6667, 0.8333, 0.2278], ["Ga", 0.5, 0.0, 0.2278], ["Ga", 0.6667, 0.3333, 0.2278], ["Ga", 0.8333, 0.6667, 0.2278], ["Ga", 0.8333, 0.1667, 0.2278], ["N", 0.1667, 0.6667, 0.2418], ["N", 0.3333, 1.0, 0.2418], ["N", 0.1667, 0.1667, 0.2418], ["N", 0.3333, 0.5, 0.2418], ["N", 0.5, 0.8333, 0.2418], ["N", 0.5, 0.3333, 0.2418], ["N", 0.6667, 0.6667, 0.2418], ["N", 0.8333, 1.0, 0.2418], ["N", 0.6667, 0.1667, 0.2418], ["N", 0.8333, 0.5, 0.2418], ["N", 0.0, 0.8333, 0.2418], ["N", 1.0, 0.3333, 0.2418], ["H", 0.3333, 1.0, 0.2641], ["H", 0.1667, 0.1667, 0.2641], ["H", 0.3333, 0.5, 0.2641], ["H", 0.5, 0.8333, 0.2641], ["H", 0.6667, 0.6667, 0.2641], ["H", 0.6667, 0.1667, 0.2641], ["H", 0.8333, 0.5, 0.2641], ["H", 0.0, 0.8333, 0.2641], ["H", 1.0, 0.3333, 0.2641], ["Be", 0.1789, 0.1685, 0.6615], ["Y", 0.5327, 0.7811, 0.8741], ["O", 0.6433, 0.5521, 0.7142], ["O", 0.3415, 0.7081, 0.8391], ["Be", 0.8034, 0.5445, 0.8752], ["Be", 0.9277, 0.6073, 0.8251], ["O", 0.5416, 0.5904, 0.8629], ["O", 0.5526, 0.0483, 0.9585], ["O", 0.8223, 0.1987, 0.6561], ["O", 0.5147, 0.4744, 0.6562], ["Y", 0.348, 0.9135, 0.9352], ["O", 0.6071, 0.7788, 0.7278], ["O", 0.0018, 0.462, 0.9573], ["O", 0.1786, 0.8737, 0.9006], ["Y", 0.999, 0.8275, 0.9289], ["Y", 0.305, 0.41, 0.8651], ["Y", 0.7419, 0.7609, 0.6897], ["O", 0.6126, 0.8921, 0.8307], ["O", 0.0017, 0.0075, 0.9586], ["Y", 0.1397, 0.9376, 0.6868], ["O", 0.4155, 0.5247, 0.7998], ["O", 0.4639, 0.9203, 0.7235], ["O", 0.0141, 0.0294, 0.6574], ["O", 0.0315, 0.5502, 0.8296], ["Be", 0.5993, 0.5759, 0.893], ["Y", 0.9792, 0.1868, 0.6884], ["O", 0.7068, 0.7815, 0.7885], ["Y", 0.0387, 0.1886, 0.797], ["Y", 0.6416, 0.0907, 0.6925], ["Y", 0.8119, 0.005, 0.9338], ["Be", 0.712, 0.9105, 0.8056], ["O", 0.2228, 0.8772, 0.8405], ["O", 0.7845, 0.0197, 0.7041], ["Be", 0.9736, 0.9014, 0.8057], ["Y", 0.7087, 0.423, 0.7364], ["Be", 0.9989, 0.3136, 0.9469], ["O", 0.0058, 0.1772, 0.7418], ["Be", 0.1429, 0.807, 0.8128], ["O", 0.4512, 0.3533, 0.8315], ["O", 0.2288, 0.7955, 0.7877], ["O", 0.3623, 0.6552, 0.751], ["O", 0.5022, 0.9583, 0.6561], ["O", 0.9467, 0.6043, 0.8911], ["Y", 0.9715, 0.3895, 0.7413], ["Y", 0.2136, 0.1759, 0.7438], ["O", 0.7238, 0.9968, 0.889], ["O", 0.7904, 0.6397, 0.6566], ["O", 0.811, 0.2775, 0.822], ["O", 0.9793, 0.4781, 0.655], ["Be", 0.2522, 0.4889, 0.7412], ["O", 0.1533, 0.8378, 0.9599], ["O", 0.9218, 0.5553, 0.7503], ["O", 0.6221, 0.4551, 0.7798], ["O", 0.8351, 0.1877, 0.9618], ["O", 0.3274, 0.184, 0.9588], ["Be", 0.4045, 0.0193, 0.7303], ["Be", 0.9661, 0.3838, 0.8311], ["O", 0.1637, 0.468, 0.71], ["Be", 0.4716, 0.7918, 0.7336], ["O", 0.0203, 0.9665, 0.7744], ["O", 0.4952, 0.1176, 0.8466], ["O", 0.7693, 0.2618, 0.7635], ["Be", 0.8348, 0.3544, 0.6675], ["Y", 0.9514, 0.1006, 0.869], ["Y", 0.6153, 0.3026, 0.8171], ["O", 0.992, 0.2297, 0.9165], ["Y", 0.1841, 0.6975, 0.8728], ["Be", 0.3737, 0.3656, 0.8041], ["O", 0.9558, 0.9668, 0.9038], ["Y", 0.832, 0.9529, 0.7476], ["O", 0.1903, 0.194, 0.6965], ["Be", 0.4944, 0.8128, 0.6582], ["Be", 0.613, 0.1591, 0.759], ["O", 0.2879, 0.125, 0.6537], ["Be", 0.6918, 0.1993, 0.9509], ["Y", 0.3492, 0.5479, 0.9354], ["O", 0.252, 0.2396, 0.7901], ["O", 0.3634, 0.3789, 0.9099], ["Y", 0.3385, 0.4336, 0.6856], ["O", 0.3465, 0.4157, 0.7345], ["O", 0.6891, 0.3581, 0.6568], ["O", 0.1809, 0.1816, 0.8753], ["O", 0.4247, 0.8823, 0.8918], ["O", 0.6327, 0.8109, 0.6551], ["O", 0.0654, 0.3203, 0.838], ["O", 0.2609, 0.0098, 0.7318], ["Y", 0.6026, 0.1064, 0.886], ["O", 0.5646, 0.104, 0.79], ["O", 0.8174, 0.6546, 0.9553], ["Y", 0.1557, 0.6365, 0.6792], ["O", 0.1581, 0.8083, 0.6539], ["O", 0.9364, 0.8621, 0.717], ["O", 0.3472, 0.7203, 0.9585], ["O", 0.7791, 0.5315, 0.8404], ["O", 0.6781, 0.4936, 0.8976], ["O", 0.4287, 0.1279, 0.9066], ["Y", 0.5083, 0.3211, 0.9319], ["Y", 0.283, 0.056, 0.8698], ["O", 0.6903, 0.8196, 0.9618], ["O", 0.172, 0.3107, 0.653], ["Y", 0.4327, 0.9275, 0.8194], ["O", 0.3535, 0.6656, 0.6569], ["O", 0.7947, 0.0555, 0.7887], ["O", 0.9823, 0.7569, 0.8098], ["O", 0.6736, 0.3309, 0.9634], ["O", 0.9606, 0.998, 0.8285], ["O", 0.5425, 0.1733, 0.7313], ["Y", 0.8482, 0.4798, 0.9318], ["Be", 0.7534, 0.1733, 0.7937], ["O", 0.5228, 0.5242, 0.9602], ["Y", 0.1598, 0.1839, 0.9281], ["Y", 0.0575, 0.7862, 0.7515], ["Y", 0.6279, 0.5992, 0.8198], ["O", 0.5941, 0.6791, 0.9149], ["O", 0.1613, 0.3478, 0.9591], ["Y", 0.5365, 0.5904, 0.7543], ["Y", 0.2559, 0.6046, 0.797], ["Be", 0.6634, 0.487, 0.662], ["O", 0.8248, 0.3238, 0.7026], ["Be", 0.6493, 0.6732, 0.9476], ["O", 0.1243, 0.7534, 0.7107], ["O", 0.2832, 0.574, 0.8917], ["O", 0.1375, 0.422, 0.7709], ["O", 0.7247, 0.2618, 0.9173]]}, "structure_after_r2scan": {"lattice_angstrom": [[9.567, 5.524, 0.0], [-9.567, 5.524, 0.0], [0.0, 0.0, 45.614]], "sites_fractional": [["Ga", 0.9937, 0.4944, 0.6147], ["Ga", 0.1647, 0.8297, 0.6148], ["Ga", 0.9979, 0.0004, 0.6162], ["Ga", 0.1633, 0.3284, 0.6129], ["Ga", 0.3309, 0.6603, 0.6144], ["Ga", 0.3287, 0.1581, 0.6151], ["Ga", 0.499, 0.4948, 0.6155], ["Ga", 0.6637, 0.8277, 0.6147], ["Ga", 0.4968, 0.9944, 0.6156], ["Ga", 0.6643, 0.3308, 0.6154], ["Ga", 0.8299, 0.6631, 0.6165], ["Ga", 0.8284, 0.1666, 0.6163], ["N", 0.164, 0.6602, 0.6013], ["N", 0.3324, 0.9944, 0.6008], ["N", 0.1635, 0.1619, 0.5999], ["N", 0.3332, 0.496, 0.6013], ["N", 0.4966, 0.8281, 0.6006], ["N", 0.4964, 0.327, 0.6014], ["N", 0.664, 0.6624, 0.6009], ["N", 0.8297, 0.999, 0.6025], ["N", 0.6616, 0.1634, 0.6016], ["N", 0.8302, 0.4985, 0.6008], ["N", 0.9956, 0.8315, 0.6023], ["N", 0.9964, 0.3292, 0.6007], ["Ga", 0.1663, 0.6657, 0.5584], ["Ga", 0.3337, 0.9996, 0.5583], ["Ga", 0.1663, 0.1656, 0.5579], ["Ga", 0.334, 0.4998, 0.5582], ["Ga", 0.4997, 0.833, 0.5581], ["Ga", 0.4996, 0.3323, 0.5586], ["Ga", 0.6666, 0.6661, 0.5584], ["Ga", 0.8333, 0.0004, 0.5589], ["Ga", 0.6659, 0.1664, 0.5586], ["Ga", 0.8328, 0.5003, 0.5583], ["Ga", 0.9988, 0.8331, 0.5589], ["Ga", 0.9992, 0.3327, 0.5581], ["N", 0.0, 0.5, 0.5441], ["N", 0.1667, 0.8333, 0.5441], ["N", 0.0, 0.0, 0.5441], ["N", 0.1667, 0.3333, 0.5441], ["N", 0.3333, 0.6667, 0.5441], ["N", 0.3333, 0.1667, 0.5441], ["N", 0.5, 0.5, 0.5441], ["N", 0.6667, 0.8333, 0.5441], ["N", 0.5, 0.0, 0.5441], ["N", 0.6667, 0.3333, 0.5441], ["N", 0.8333, 0.6667, 0.5441], ["N", 0.8333, 0.1667, 0.5441], ["Ga", 0.0, 0.5, 0.5012], ["Ga", 0.1667, 0.8333, 0.5012], ["Ga", 0.0, 0.0, 0.5012], ["Ga", 0.1667, 0.3333, 0.5012], ["Ga", 0.3333, 0.6667, 0.5012], ["Ga", 0.3333, 0.1667, 0.5012], ["Ga", 0.5, 0.5, 0.5012], ["Ga", 0.6667, 0.8333, 0.5012], ["Ga", 0.5, 0.0, 0.5012], ["Ga", 0.6667, 0.3333, 0.5012], ["Ga", 0.8333, 0.6667, 0.5012], ["Ga", 0.8333, 0.1667, 0.5012], ["N", 0.1667, 0.6667, 0.4872], ["N", 0.3333, 1.0, 0.4872], ["N", 0.1667, 0.1667, 0.4872], ["N", 0.3333, 0.5, 0.4872], ["N", 0.5, 0.8333, 0.4872], ["N", 0.5, 0.3333, 0.4872], ["N", 0.6667, 0.6667, 0.4872], ["N", 0.8333, 1.0, 0.4872], ["N", 0.6667, 0.1667, 0.4872], ["N", 0.8333, 0.5, 0.4872], ["N", 0.0, 0.8333, 0.4872], ["N", 1.0, 0.3333, 0.4872], ["Ga", 0.1667, 0.6667, 0.4443], ["Ga", 0.3333, 1.0, 0.4443], ["Ga", 0.1667, 0.1667, 0.4443], ["Ga", 0.3333, 0.5, 0.4443], ["Ga", 0.5, 0.8333, 0.4443], ["Ga", 0.5, 0.3333, 0.4443], ["Ga", 0.6667, 0.6667, 0.4443], ["Ga", 0.8333, 1.0, 0.4443], ["Ga", 0.6667, 0.1667, 0.4443], ["Ga", 0.8333, 0.5, 0.4443], ["Ga", 0.0, 0.8333, 0.4443], ["Ga", 1.0, 0.3333, 0.4443], ["N", 0.0, 0.5, 0.4303], ["N", 0.1667, 0.8333, 0.4303], ["N", 0.0, 0.0, 0.4303], ["N", 0.1667, 0.3333, 0.4303], ["N", 0.3333, 0.6667, 0.4303], ["N", 0.3333, 0.1667, 0.4303], ["N", 0.5, 0.5, 0.4303], ["N", 0.6667, 0.8333, 0.4303], ["N", 0.5, 0.0, 0.4303], ["N", 0.6667, 0.3333, 0.4303], ["N", 0.8333, 0.6667, 0.4303], ["N", 0.8333, 0.1667, 0.4303], ["Ga", 0.0, 0.5, 0.3874], ["Ga", 0.1667, 0.8333, 0.3874], ["Ga", 0.0, 0.0, 0.3874], ["Ga", 0.1667, 0.3333, 0.3874], ["Ga", 0.3333, 0.6667, 0.3874], ["Ga", 0.3333, 0.1667, 0.3874], ["Ga", 0.5, 0.5, 0.3874], ["Ga", 0.6667, 0.8333, 0.3874], ["Ga", 0.5, 0.0, 0.3874], ["Ga", 0.6667, 0.3333, 0.3874], ["Ga", 0.8333, 0.6667, 0.3874], ["Ga", 0.8333, 0.1667, 0.3874], ["N", 0.1667, 0.6667, 0.3733], ["N", 0.3333, 1.0, 0.3733], ["N", 0.1667, 0.1667, 0.3733], ["N", 0.3333, 0.5, 0.3733], ["N", 0.5, 0.8333, 0.3733], ["N", 0.5, 0.3333, 0.3733], ["N", 0.6667, 0.6667, 0.3733], ["N", 0.8333, 1.0, 0.3733], ["N", 0.6667, 0.1667, 0.3733], ["N", 0.8333, 0.5, 0.3733], ["N", 0.0, 0.8333, 0.3733], ["N", 1.0, 0.3333, 0.3733], ["H", 0.3333, 1.0, 0.351], ["H", 0.1667, 0.1667, 0.351], ["H", 0.3333, 0.5, 0.351], ["H", 0.5, 0.8333, 0.351], ["H", 0.6667, 0.6667, 0.351], ["H", 0.6667, 0.1667, 0.351], ["H", 0.8333, 0.5, 0.351], ["H", 0.0, 0.8333, 0.351], ["H", 1.0, 0.3333, 0.351], ["Ga", 0.0053, 0.4988, 0.998], ["Ga", 0.1655, 0.837, 0.9996], ["Ga", 0.0022, 0.0037, 0.9993], ["Ga", 0.1701, 0.3374, 0.0005], ["Ga", 0.3377, 0.6818, 0.9984], ["Ga", 0.3334, 0.1709, 0.9987], ["Ga", 0.5037, 0.5067, 0.0005], ["Ga", 0.6715, 0.834, 0.0013], ["Ga", 0.5118, 0.0103, 0.9992], ["Ga", 0.6696, 0.3392, 0.0034], ["Ga", 0.8372, 0.6672, 0.9982], ["Ga", 0.8361, 0.1721, 0.0027], ["N", 0.1665, 0.6695, 0.013], ["N", 0.3387, 0.0046, 0.0124], ["N", 0.1683, 0.1699, 0.014], ["N", 0.3359, 0.5095, 0.0128], ["N", 0.5065, 0.8411, 0.0137], ["N", 0.4996, 0.3376, 0.0142], ["N", 0.6728, 0.668, 0.0146], ["N", 0.8362, 0.0039, 0.0142], ["N", 0.6705, 0.1724, 0.0159], ["N", 0.8418, 0.5045, 0.0138], ["N", 0.9995, 0.8364, 0.0137], ["N", 0.0049, 0.3369, 0.0149], ["Ga", 0.1663, 0.6666, 0.0561], ["Ga", 0.3343, 0.0008, 0.056], ["Ga", 0.1667, 0.1669, 0.0567], ["Ga", 0.3336, 0.5017, 0.0562], ["Ga", 0.5006, 0.8344, 0.0566], ["Ga", 0.499, 0.3336, 0.0569], ["Ga", 0.6681, 0.6665, 0.057], ["Ga", 0.8341, 0.0003, 0.057], ["Ga", 0.6665, 0.1666, 0.0579], ["Ga", 0.8358, 0.5017, 0.0566], ["Ga", 0.9994, 0.8334, 0.0564], ["Ga", 0.001, 0.3346, 0.0572], ["N", 0.0, 0.5, 0.071], ["N", 0.1667, 0.8333, 0.071], ["N", 0.0, 0.0, 0.071], ["N", 0.1667, 0.3333, 0.071], ["N", 0.3333, 0.6667, 0.071], ["N", 0.3333, 0.1667, 0.071], ["N", 0.5, 0.5, 0.071], ["N", 0.6667, 0.8333, 0.071], ["N", 0.5, 0.0, 0.071], ["N", 0.6667, 0.3333, 0.071], ["N", 0.8333, 0.6667, 0.071], ["N", 0.8333, 0.1667, 0.071], ["Ga", 0.0, 0.5, 0.1139], ["Ga", 0.1667, 0.8333, 0.1139], ["Ga", 0.0, 0.0, 0.1139], ["Ga", 0.1667, 0.3333, 0.1139], ["Ga", 0.3333, 0.6667, 0.1139], ["Ga", 0.3333, 0.1667, 0.1139], ["Ga", 0.5, 0.5, 0.1139], ["Ga", 0.6667, 0.8333, 0.1139], ["Ga", 0.5, 0.0, 0.1139], ["Ga", 0.6667, 0.3333, 0.1139], ["Ga", 0.8333, 0.6667, 0.1139], ["Ga", 0.8333, 0.1667, 0.1139], ["N", 0.1667, 0.6667, 0.1279], ["N", 0.3333, 1.0, 0.1279], ["N", 0.1667, 0.1667, 0.1279], ["N", 0.3333, 0.5, 0.1279], ["N", 0.5, 0.8333, 0.1279], ["N", 0.5, 0.3333, 0.1279], ["N", 0.6667, 0.6667, 0.1279], ["N", 0.8333, 1.0, 0.1279], ["N", 0.6667, 0.1667, 0.1279], ["N", 0.8333, 0.5, 0.1279], ["N", 0.0, 0.8333, 0.1279], ["N", 1.0, 0.3333, 0.1279], ["Ga", 0.1667, 0.6667, 0.1708], ["Ga", 0.3333, 1.0, 0.1708], ["Ga", 0.1667, 0.1667, 0.1708], ["Ga", 0.3333, 0.5, 0.1708], ["Ga", 0.5, 0.8333, 0.1708], ["Ga", 0.5, 0.3333, 0.1708], ["Ga", 0.6667, 0.6667, 0.1708], ["Ga", 0.8333, 1.0, 0.1708], ["Ga", 0.6667, 0.1667, 0.1708], ["Ga", 0.8333, 0.5, 0.1708], ["Ga", 0.0, 0.8333, 0.1708], ["Ga", 1.0, 0.3333, 0.1708], ["N", 0.0, 0.5, 0.1848], ["N", 0.1667, 0.8333, 0.1848], ["N", 0.0, 0.0, 0.1848], ["N", 0.1667, 0.3333, 0.1848], ["N", 0.3333, 0.6667, 0.1848], ["N", 0.3333, 0.1667, 0.1848], ["N", 0.5, 0.5, 0.1848], ["N", 0.6667, 0.8333, 0.1848], ["N", 0.5, 0.0, 0.1848], ["N", 0.6667, 0.3333, 0.1848], ["N", 0.8333, 0.6667, 0.1848], ["N", 0.8333, 0.1667, 0.1848], ["Ga", 0.0, 0.5, 0.2278], ["Ga", 0.1667, 0.8333, 0.2278], ["Ga", 0.0, 0.0, 0.2278], ["Ga", 0.1667, 0.3333, 0.2278], ["Ga", 0.3333, 0.6667, 0.2278], ["Ga", 0.3333, 0.1667, 0.2278], ["Ga", 0.5, 0.5, 0.2278], ["Ga", 0.6667, 0.8333, 0.2278], ["Ga", 0.5, 0.0, 0.2278], ["Ga", 0.6667, 0.3333, 0.2278], ["Ga", 0.8333, 0.6667, 0.2278], ["Ga", 0.8333, 0.1667, 0.2278], ["N", 0.1667, 0.6667, 0.2418], ["N", 0.3333, 1.0, 0.2418], ["N", 0.1667, 0.1667, 0.2418], ["N", 0.3333, 0.5, 0.2418], ["N", 0.5, 0.8333, 0.2418], ["N", 0.5, 0.3333, 0.2418], ["N", 0.6667, 0.6667, 0.2418], ["N", 0.8333, 1.0, 0.2418], ["N", 0.6667, 0.1667, 0.2418], ["N", 0.8333, 0.5, 0.2418], ["N", 0.0, 0.8333, 0.2418], ["N", 1.0, 0.3333, 0.2418], ["H", 0.3333, 1.0, 0.2641], ["H", 0.1667, 0.1667, 0.2641], ["H", 0.3333, 0.5, 0.2641], ["H", 0.5, 0.8333, 0.2641], ["H", 0.6667, 0.6667, 0.2641], ["H", 0.6667, 0.1667, 0.2641], ["H", 0.8333, 0.5, 0.2641], ["H", 0.0, 0.8333, 0.2641], ["H", 1.0, 0.3333, 0.2641], ["Be", 0.1751, 0.1677, 0.6616], ["Y", 0.5262, 0.783, 0.8734], ["O", 0.6333, 0.5483, 0.7139], ["O", 0.3324, 0.7069, 0.8388], ["Be", 0.7875, 0.5503, 0.8769], ["Be", 0.9164, 0.6082, 0.8265], ["O", 0.5243, 0.5872, 0.8626], ["O", 0.55, 0.0482, 0.9584], ["O", 0.821, 0.2003, 0.6561], ["O", 0.5133, 0.477, 0.6562], ["Y", 0.3472, 0.9156, 0.9346], ["O", 0.6018, 0.778, 0.7276], ["O", 0.0047, 0.4621, 0.957], ["O", 0.1755, 0.8764, 0.9005], ["Y", 0.9951, 0.8234, 0.9288], ["Y", 0.292, 0.4123, 0.863], ["Y", 0.7353, 0.7575, 0.6897], ["O", 0.6045, 0.8954, 0.8303], ["O", 0.9979, 0.0081, 0.9587], ["Y", 0.1331, 0.9361, 0.6869], ["O", 0.4056, 0.5224, 0.7998], ["O", 0.4569, 0.9182, 0.7229], ["O", 0.0123, 0.0299, 0.6572], ["O", 0.0204, 0.5512, 0.8307], ["Be", 0.5482, 0.5473, 0.8954], ["Y", 0.9757, 0.1872, 0.6886], ["O", 0.6967, 0.78, 0.7889], ["Y", 0.0289, 0.1885, 0.7966], ["Y", 0.6373, 0.093, 0.6923], ["Y", 0.809, 0.0069, 0.9335], ["Be", 0.7041, 0.9111, 0.8054], ["O", 0.2153, 0.8799, 0.8401], ["O", 0.7792, 0.0229, 0.7045], ["Be", 0.9659, 0.9009, 0.8059], ["Y", 0.7013, 0.4205, 0.7362], ["Be", 0.9949, 0.3103, 0.9474], ["O", 0.9999, 0.1766, 0.742], ["Be", 0.1334, 0.8057, 0.8128], ["O", 0.4435, 0.3522, 0.831], ["O", 0.2195, 0.7937, 0.7876], ["O", 0.3563, 0.6539, 0.7506], ["O", 0.5027, 0.9606, 0.6557], ["O", 0.9351, 0.6116, 0.8919], ["Y", 0.9651, 0.3902, 0.7409], ["Y", 0.2052, 0.1726, 0.7441], ["O", 0.7215, 0.9986, 0.8887], ["O", 0.7887, 0.6406, 0.6566], ["O", 0.8045, 0.2775, 0.8219], ["O", 0.9775, 0.4792, 0.6551], ["Be", 0.2451, 0.4864, 0.741], ["O", 0.1587, 0.8492, 0.9598], ["O", 0.914, 0.5544, 0.7503], ["O", 0.614, 0.4538, 0.7797], ["O", 0.8329, 0.1885, 0.9619], ["O", 0.3249, 0.1907, 0.9587], ["Be", 0.3981, 0.0175, 0.7303], ["Be", 0.9586, 0.3854, 0.8313], ["O", 0.158, 0.4645, 0.7097], ["Be", 0.4659, 0.7903, 0.7331], ["O", 0.0124, 0.9659, 0.7746], ["O", 0.4883, 0.1198, 0.8463], ["O", 0.7633, 0.2611, 0.7632], ["Be", 0.8322, 0.3556, 0.6673], ["Y", 0.9474, 0.1013, 0.8693], ["Y", 0.6082, 0.3038, 0.817], ["O", 0.9903, 0.2306, 0.9168], ["Y", 0.1724, 0.6975, 0.8722], ["Be", 0.366, 0.3642, 0.8037], ["O", 0.9527, 0.9681, 0.9041], ["Y", 0.825, 0.9524, 0.7474], ["O", 0.1849, 0.1909, 0.6967], ["Be", 0.4936, 0.8145, 0.6578], ["Be", 0.6073, 0.1589, 0.7589], ["O", 0.2872, 0.1279, 0.654], ["Be", 0.6882, 0.1986, 0.9508], ["Y", 0.3218, 0.5401, 0.9342], ["O", 0.2424, 0.2386, 0.7903], ["O", 0.3839, 0.4029, 0.9066], ["Y", 0.3362, 0.4289, 0.6862], ["O", 0.3392, 0.4126, 0.7349], ["O", 0.6869, 0.3591, 0.6566], ["O", 0.1787, 0.1868, 0.8767], ["O", 0.4201, 0.8858, 0.8906], ["O", 0.6315, 0.8118, 0.6549], ["O", 0.0604, 0.3233, 0.8375], ["O", 0.2537, 0.0066, 0.7319], ["Y", 0.5993, 0.1082, 0.8851], ["O", 0.5594, 0.1047, 0.79], ["O", 0.846, 0.6493, 0.9576], ["Y", 0.1535, 0.6372, 0.6794], ["O", 0.1563, 0.8095, 0.654], ["O", 0.93, 0.8623, 0.717], ["O", 0.3454, 0.7195, 0.9582], ["O", 0.7678, 0.5331, 0.8417], ["O", 0.6645, 0.4981, 0.8995], ["O", 0.4254, 0.1305, 0.9065], ["Y", 0.5082, 0.3231, 0.9318], ["Y", 0.279, 0.0588, 0.8696], ["O", 0.6866, 0.8208, 0.9613], ["O", 0.1708, 0.3108, 0.6531], ["Y", 0.4234, 0.9281, 0.8193], ["O", 0.3522, 0.6687, 0.6567], ["O", 0.7873, 0.0551, 0.7885], ["O", 0.973, 0.7565, 0.8105], ["O", 0.6715, 0.3305, 0.9633], ["O", 0.9532, 0.9986, 0.8286], ["O", 0.5356, 0.1718, 0.7314], ["Y", 0.8485, 0.4786, 0.9318], ["Be", 0.7449, 0.1722, 0.7937], ["O", 0.5114, 0.5288, 0.96], ["Y", 0.1538, 0.1778, 0.9284], ["Y", 0.0505, 0.7854, 0.7515], ["Y", 0.6169, 0.598, 0.8206], ["O", 0.5602, 0.678, 0.9144], ["O", 0.1556, 0.341, 0.9594], ["Y", 0.5297, 0.5891, 0.7545], ["Y", 0.2491, 0.6047, 0.7964], ["Be", 0.6613, 0.4878, 0.6618], ["O", 0.8187, 0.3247, 0.7025], ["Be", 0.6062, 0.6782, 0.9463], ["O", 0.1148, 0.7499, 0.7106], ["O", 0.2544, 0.5634, 0.8911], ["O", 0.1301, 0.4221, 0.7706], ["O", 0.7199, 0.258, 0.9172]]}, "definitions": "The barrier for holes is the channel's valence edge less the insulator's, and that for electrons is the insulator's conduction edge less the channel's. By our own rule, the glass's valence edge passes over one filled level for every 20 anions, which in oxides usually puts it 0.2 to 0.7 eV under the highest, and with nitrogen can put it further. Its conduction edge passes over up to as many empty levels that are spread over fewer than ten atoms.", "run_times": ["r²SCAN and HSE06 on the channel's crystal (4 atoms): 11 s on 16 vCPUs (Intel Xeon).", "melt, quench and vibrations of the glass with PET-MAD, 6 runs (115 atoms): 3,031 to 3,134 s each on 4 vCPUs (AMD EPYC).", "r²SCAN relaxation of the glass in the DFT code, 6 runs (115 atoms): 94 to 575 s each on 16 vCPUs (AMD EPYC, Intel Xeon).", "levels of the glass in the DFT code, once with HSE06 and twice with dielectric-dependent PBE0, 6 runs (115 atoms): 187 to 398 s each on 16 vCPUs (AMD EPYC, Intel Xeon).", "melt and quench of the insulator on the channel with PET-MAD, 10 runs (292 atoms): 877 to 1,833 s each on 16 vCPUs (AMD EPYC, Intel Xeon).", "r²SCAN relaxation of the stack in the DFT code, 10 runs (382 atoms): 341 to 875 s each on 16 vCPUs (AMD EPYC, Intel Xeon)."]}